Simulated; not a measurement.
{"formula": "SrSc2Zn9", "space_group": "R-3m", "property": "electric field gradients and quadrupole couplings", "method": {"name": "r²SCAN", "program": "dft", "known_error": "In our tests on 74 crystals, 83 quadrupole couplings of various elements lay typically 10% from the measured ones, and within 25% four times in five, though small ones can be far off."}, "notes": ["The gradients are for atoms at rest. Vzz is the tensor's principal value of largest size. A coupling is the size of eQVzz/h, for the isotope's tabulated quadrupole moment Q (Stone, IAEA, INDC(NDS)-0833, 2021). A site's number counts its element's sites in the structure's order."], "caution": "Some of these results are doubtful; see the notes after them.", "structure": {"cell": {"a": 5.349, "c": 25.089}, "sites": [["Sr", "3a", 0, 0, 0], ["Sc", "6c", 0, 0, 0.1464], ["Zn", "3b", 0, 0, 0.5], ["Zn", "6c", 0, 0, 0.3354], ["Zn", "18h", 0.1625, 0.8375, 0.2474]], "relaxed_in": "r²SCAN", "starting_structure": "a calculated one from the Alexandria database"}, "values": {"sites": {"Sr": {"Vzz_1e21_V_per_m2": 2.14, "asymmetry": 0.0, "isotope": "87Sr", "quadrupole_coupling_size_MHz": 15.8, "highest_NQR_line_MHz": 2.63}, "Sc": {"Vzz_1e21_V_per_m2": 1.04, "asymmetry": 0.0, "Vzz_axis": "along c", "isotope": "45Sc", "quadrupole_coupling_size_MHz": 5.54, "highest_NQR_line_MHz": 1.19}, "Zn1": {"Vzz_1e21_V_per_m2": 1.62, "asymmetry": 0.0, "isotope": "67Zn", "quadrupole_coupling_size_MHz": 4.79, "highest_NQR_line_MHz": 1.44}, "Zn2": {"Vzz_1e21_V_per_m2": -3.04, "asymmetry": 0.0, "isotope": "67Zn", "quadrupole_coupling_size_MHz": 8.97, "highest_NQR_line_MHz": 2.69}, "Zn3": {"Vzz_1e21_V_per_m2": 1.64, "asymmetry": 0.63, "isotope": "67Zn", "quadrupole_coupling_size_MHz": 4.83, "highest_NQR_line_MHz": 1.36}}}, "ground_state": {"method": "r²SCAN", "program": "dft", "energy_above_hull_meV_per_atom": 28, "magnetic_order": "none"}, "notes_on_the_results": {"notes": ["At Sc, a coarser mesh of k-points changes the gradient by 15%.", "At Sr, Zn1, Zn2 and Zn3, a coarser mesh of k-points may change the gradient by up to a quarter, or by 0.04 × 10²¹ V/m² where it is small."]}, "run_times": {"this_property": ["r²SCAN single point with electric field gradients (12 atoms, 864 k-points): 12 s on 16 vCPUs (AMD EPYC).", "r²SCAN single point with electric field gradients (12 atoms, 500 k-points): 24 s on 4 vCPUs (AMD EPYC).", "Together these used 4.8 vCPU-minutes."]}}